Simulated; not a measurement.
{"formula": "Li4Al3Si3O12Cl", "space_group": "P-43n", "property": "large polarons", "method": {"name": "r²SCAN, by Fröhlich's model and Feynman's solution of it, from the band masses, the Born charges and the vibrations at Γ", "program": "dft", "known_error": "In our tests on six simple semiconductors and halides, the electrons' coupling lay within 20% of the value that follows from measurements in five (listed by Devreese, arXiv:cond-mat/0004497) and was half of it in CuCl (whose measured phonon we took from memory), and holes, edges of d or f bands and compounds of Pb, Bi or Po weren't tested."}, "notes": ["Masses are in electron masses, at the polar phonons' energy from each band edge, and α is the Fröhlich coupling. The model leaves out short-range forces, which can trap a carrier whatever its α.", "The remaining notes are on the crystal's structure and ground state.", "The gap in r²SCAN is typically 20 to 30% too narrow, by our tests."], "caution": "Some of these results are doubtful; see the notes after them.", "values": {"electron_frohlich_coupling": 2.26, "electron_polaron_binding_meV": 177, "electron_polaron_mass_m_e": 0.79, "hole_frohlich_coupling": 11.4, "hole_polaron_binding_meV": null, "hole_polaron_mass_m_e": null, "mean_longitudinal_polar_phonon_meV": 76}, "structure": {"cell": {"a": 8.425}, "sites": [["Li", "8e", 0.1743, 0.1743, 0.1743], ["Al", "6c", 0.25, 0.5, 0], ["Si", "6d", 0.25, 0, 0.5], ["O", "24i", 0.0927, 0.3683, 0.6433], ["Cl", "2a", 0, 0, 0]], "relaxed_in": "r²SCAN", "starting_structure": "a calculated one from the Materials Project"}, "ground_state": {"method": "r²SCAN", "program": "dft", "energy_above_hull_meV_per_atom": 5, "magnetic_order": "none"}, "notes_on_the_results": {"notes": ["ε∞ is 2.36 and ε₀ is 5.09, and 1/ε∞ − 1/ε₀, as a mean over directions, is 0.227. The longitudinal polar modes that screen most lie between 43 and 130 meV. One mean stands for them only roughly.", "Electrons, at Γ: the conductivity mass is 0.51, and α uses ⟨√m⟩² = 0.51. Summed over the polar modes, α is 2.26, and with a mean phonon of 76 meV the length √(ħ/2mω) is 9.9 Å. The polaron is bound by 177 meV, and its mass is 0.79.", "Holes, at Γ: the conductivity mass is 14, and α uses ⟨√m⟩² = 13, over 3 bands. Summed over the polar modes, α is 11.36, and with a mean phonon of 76 meV the length √(ħ/2mω) is 2.0 Å. The polaron is bound by 1260 meV, and its mass is 3100. The bands' mixing, which is left out, would make the polaron heavier. By direction and band, the masses run from about 5.2 to 24 or more, so one mass stands for them only roughly. The polaron's binding and mass count as no value, since so strongly coupled a carrier may well trap itself and hop, which a large polaron's model doesn't describe."]}, "run_times": {"this_property": ["r²SCAN DFPT Γ-point phonons, permittivity and Born charges with their ground state (46 atoms, 3×3×3 k-mesh, further k-points of its own for the field's response): 85 s on 16 vCPUs (AMD EPYC).", "r²SCAN single point with band energies (46 atoms, 3×3×3 k-mesh, bands at 49 k-points): 36 s on 16 vCPUs (AMD EPYC).", "Together these used 32 vCPU-minutes."]}}